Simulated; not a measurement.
{"formula": "SrMn3(AsO4)3", "space_group": "Imma", "property": "effective masses", "method": {"name": "r²SCAN+U without spin–orbit coupling or phonons, as the bare bands' conductivity masses, averaged over each edge's carriers at 300 K", "program": "The DFT code and BoltzTraP2 26.3.1"}, "notes": ["A carrier's mass is the harmonic mean over directions.", "The distance to the next band is the least at one k-point, among the states within 0.1 eV of the edge.", "The moments are held in their order, which a real crystal may have lost at 300 K. Another order, even of nearly the same energy, can halve or double a heavy mass.", "Values are capped at 50 mₑ. A heavier mass is only rough, and the interpolation's noise can make it far too light.", "These masses can depend strongly on the U, and with the same U two codes differed by a quarter in one of our tests. Real carriers in such a crystal may hop as small polarons, which are left out.", "The remaining notes are on the crystal's structure and ground state.", "In our tests on oxides of divalent Mn or Ni, the gap in r²SCAN with a U was mostly too narrow, by up to 1.8 eV.", "r²SCAN+U can choose the wrong magnetic order, or give one to a crystal that really has none."], "caution": "Some of these results are doubtful; see the notes after them.", "structure": {"cell": {"a": 10.529, "b": 14.228, "c": 6.817}, "sites": [["Sr", "4e", 0, 0.25, 0.4169], ["Mn", "4a", 0, 0, 0], ["Mn", "8g", 0.25, 0.6338, 0.25], ["As", "4e", 0, 0.25, 0.9313], ["As", "8g", 0.25, 0.0735, 0.25], ["O", "8h", 0, 0.1546, 0.0756], ["O", "8i", 0.1223, 0.25, 0.7681], ["O", "16j", 0.1348, 0.0098, 0.8054], ["O", "16j", 0.1983, 0.1375, 0.4392]], "relaxed_in": "r²SCAN+U (U = 1.7 eV on Mn)", "starting_structure": "a guess, made by putting other elements into another crystal's structure, and relaxing or resizing it with learned potentials"}, "values": {"electron_mass_mₑ": 1.1, "electron_masses_by_direction_mₑ": {"along a": 0.64, "along c": 0.89, "along b": "over 50"}, "electron_density_of_states_mass_mₑ": 1.7, "effective_density_of_conduction_states_at_300_K_per_cm3": 5.5e+19, "distance_to_the_next_conduction_band_of_its_spin_eV": 0.82, "hole_mass_mₑ": 5.9, "hole_masses_by_direction_mₑ": {"along c": 2.9, "along a": 6.1, "along b": "over 50"}, "hole_density_of_states_mass_mₑ": 9.8, "effective_density_of_valence_states_at_300_K_per_cm3": 7.7e+20, "distance_to_the_next_valence_band_of_its_spin_eV": 0.0}, "ground_state": {"method": "r²SCAN+U", "program": "dft", "energy_above_hull_meV_per_atom": 0, "magnetic_order": "antiferromagnetic"}, "notes_on_the_results": {"notes": ["Electrons: 0.64 mₑ along a, 0.89 along c and over 1300 along b, with a harmonic mean of 1.11. Their density-of-states mass, with all bands and valleys, is 1.68 mₑ. At the edge's own wavevector, the next band of its spin lies 1.04 eV higher. Among the states within 0.1 eV of the edge, that vertical distance falls to about 0.82 eV.", "Holes: 2.93 mₑ along c, 6.07 along a and 1000 along b, with a harmonic mean of 5.92. Their density-of-states mass, with all bands and valleys, is 9.81 mₑ. At the edge's own wavevector, the next band of its spin lies 0.23 eV lower. Among the states within 0.1 eV of the edge, that vertical distance falls to zero.", "The gap of these bands, 0.63 eV, is well under HSE06's, 1.69, but HSE06 can overstate the gaps of such compounds, so either may be the nearer.", "The magnetic cell is twice as large as the crystal's primitive cell. That folds the bands, so the next band can be the same one, brought from another wavevector.", "The interpolation failed our checks on a uniform k-mesh of 48 points, so these masses are from one of 144, with any finer points near the band edges."], "on_the_method": {"known_error": "We have no test on magnets or on bands as narrow as its holes', whose masses depend strongly on the functional and the U, and whose real carriers often hop as small polarons."}}, "run_times": {"this_property": ["r²SCAN+U single point with band energies, 25 runs (76 atoms, 48 k-points, spin-polarised): from 67 s (bands at 18 k-points) to 14 min (bands at 160 k-points) on 16 vCPUs, summing to 3.0 h.", "BoltzTraP2, band interpolation and Boltzmann transport, 2 runs (76 atoms, 20 bands): 7 s (419 irreducible k-points) and 29 s (1,379 irreducible k-points) on 4 vCPUs.", "Together these used 48 vCPU-hours."]}}